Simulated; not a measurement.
{"fragment": "CH3NH", "formula": "CH4N", "face": "MnP-type RhSi(011)", "about": "Part of a network of reactions for the thermal atomic layer deposition of RhSi on itself. The slab was cut from the crystal at rev-vdW-DF2's lattice (a = 5.570, b = 3.107, c = 6.393 Å), and is 7.0 Å thick, with its lowest 50% of atoms held and Si outermost. In rev-vdW-DF2 it had the lowest surface energy of 38 endings of 9 low-index faces that aren't polar, each in its smallest cell, at chemical potentials midway between those of the film's equilibria with its two neighbouring solids. In rev-vdW-DF2's tests of this slab with Cl, CO and an adatom, a finer k-mesh than the energies' moved an energy of adsorption by up to 0.02 eV (1.2%), and more held layers by 0.05 eV (3.8%), where the percentages are of those energies' mean size. The film is taken to be this form of the crystal, though it may grow in another, or be amorphous.", "method": "Plane-wave PAW DFT. rev-vdW-DF2 made the structures and vibrations, from starts that learned potentials proposed, and r²SCAN+rVV10, optB88-vdW and RPBE are single points on those structures. optB88-vdW is close kin to rev-vdW-DF2, so their agreement shows little, and RPBE has no dispersion, so it binds large fragments too weakly. A star marks what is adsorbed. Each fragment is alone in its cell on a clean face, where a film that grows is crowded and rough. Energies are electronic, with no zero-point energy unless they say so. The slab is Rh48Si48, with its lowest 48 atoms held, in a cell of 1.58 nm² by 25 Å, with a dipole correction. Its k-mesh is 2×2 shifted for structures and 2×2 shifted for energies, which are extrapolated from a Gaussian smearing of 0.2 eV. Each energy had a search for lower electronic states. rev-vdW-DF2's also tested for a magnet, and the other methods have spin only where it found one. Free molecules and solids were relaxed in rev-vdW-DF2 too, in cells and meshes of their own, and each method has one cutoff for them and the slab. Atoms count as bonded within 1.22 times the sum of their covalent radii plus 0.1 Å, and hollows of different stacking aren't told apart. Wavenumbers are with the slab held still, so by the reduced mass the stretch of a bond to one of its atoms is too low, by up to about half where that atom is much the lighter.", "search": "The learned potential PET-MAD relaxed 40 starts, which were made by docking it at random sites. It then tried 16 changes to the lowest. Another learned potential relaxed 96 more starts. DFT relaxed 5 of the proposed structures.", "known_errors": ["Against 9 binding energies of H, O and small molecules on Ru, Rh and Ir, derived from measurements, the mean absolute error was 0.33 eV (29% of the mean size) in rev-vdW-DF2, 0.49 (43%) in r²SCAN+rVV10, 0.33 (29%) in optB88-vdW and 0.29 (25%) in RPBE. In rev-vdW-DF2, all of them were too strong. RPBE's error is mostly that of NH₃ and two alkanes, which it binds too weakly or not at all. In rev-vdW-DF2, 7 differences between them of over 0.2 eV (0.61 on average) were 25% off, and 100% had the right sign. So rev-vdW-DF2 missed our pass mark (0.2 eV and 25%, with differences under 50% off and 85% right in sign). Trends between faces are barely tested. No measured case had a halogen, a precursor or a large ligand, or was on Mo or a compound.", "A random 75 early fragments were searched again, about three times as hard and from another seed. In rev-vdW-DF2 that found a state over 0.1 eV lower (3% of a mean formation energy) in 6 of them, by at most 0.8 eV. The larger ones among them had had about 50 to 65 starts on PET-MAD, where later ones have 112."], "first_starts_that_became_something_else_on_PET-MAD": {"CH2NH* + H*": 1}, "formation_energy_eV": {"reaction": "CH4(g) + NH3(g) → CH3NH* + 1.5 H2(g)", "rev-vdW-DF2": -0.03, "r²SCAN+rVV10": -0.01, "optB88-vdW": -0.12, "RPBE": 0.56, "range": "0.68 eV, 378% of their mean size (0.11 eV without RPBE)", "signs": "differ, but only by RPBE's"}, "in_rev-vdW-DF2": {"bonded": "N to 1 Si", "bonds_to_the_slab_Å": {"N5–Si(s)": [1.72]}, "own_bonds_Å": {"C1–H2": 1.1, "C1–H3": 1.1, "C1–H4": 1.1, "C1–N5": 1.46, "N5–H6": 1.02}, "bader_charge_e": -0.69, "bader_charges_e": {"C1": 0.36, "H2": 0.01, "H3": 0.01, "H4": 0.01, "N5": -1.44, "H6": 0.37}, "work_function_eV": {"clean": 4.84, "with_it": 4.57}, "largest_move_of_a_slab_atom_Å": 0.26, "poses_and_their_eV_above_it_on_the_structures_mesh": [["N to 1 Si", 0.0], ["N to 1 Rh and 1 Si", 0.24]], "structure_Å": "C1 0.00 0.00 2.88; H2 -0.86 0.65 3.14; H3 -0.40 -0.91 2.42; H4 0.51 -0.29 3.81; N5 0.91 0.65 1.96; H6 1.44 1.43 2.35; Si(s) 1.06 0.42 0.26"}, "run_times": ["a search for a fragment's poses with the learned potential PET-MAD (102 atoms): 271 s on 16 vCPUs (Intel Xeon).", "relaxations with a learned potential, and not DFT (102 atoms): 20 s on one shared H100.", "rev-vdW-DF2 relaxation of a slab, 6 runs (96 to 102 atoms): 34 to 952 s each on 16 vCPUs (AMD EPYC, Intel Xeon).", "rev-vdW-DF2 single point on a slab, with a search for lower electronic states, 3 runs (96 to 102 atoms): 30 to 222 s each on 16 vCPUs (AMD EPYC).", "r²SCAN+rVV10 single point on a slab, with a search for lower electronic states, 2 runs (96 to 102 atoms): 129 to 138 s each on 16 vCPUs (AMD EPYC).", "optB88-vdW single point on a slab, with a search for lower electronic states, 2 runs (96 to 102 atoms): 26 to 41 s each on 16 vCPUs (AMD EPYC).", "RPBE single point on a slab, with a search for lower electronic states, 2 runs (96 to 102 atoms): 19 to 147 s each on 16 vCPUs (AMD EPYC, Intel Xeon).", "rev-vdW-DF2 force constants of an adsorbate by finite differences in the DFT code (102 atoms): 647 s on 16 vCPUs (AMD EPYC)."]}